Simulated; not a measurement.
{"formula": "NbSi2", "space_group": "P6_222", "property": "barrier to an atom's migration", "of": {"atom": "Si", "mechanism": "vacancy", "path": "the easiest"}, "method": {"name": "r²SCAN in a supercell, on paths from nudged elastic bands in the learned potential PET-MAD", "program": "The DFT code, with UPET 0.3.1 and ASE 3.30 for the paths", "known_error": "For vacancies in eight pure metals in our tests, plain r²SCAN missed measured barriers by 0.12 eV on average."}, "notes": ["The barrier is the least energy, above the lowest form of one isolated vacancy, at which the hops that were found join into an endless path. The energy to make the vacancy, its binding to other defects, and zero-point motion are left out.", "The supercell has 72 atoms and repeats every 9.6 Å, with the crystal's lattice held. The vacancy is neutral, since the crystal is a metal.", "The potential's own values and the size corrections come from structures that the learned potential PET-MAD relaxed and DFT didn't. The potential was trained on r²SCAN.", "Only hops between Si's own sites were tried, though in an alloy a path through another element's may be lower.", "Each energy has its own size correction, for the strain between the defect and its periodic copies, which the potential finds in a cell of 216 atoms.", "Fixed settings of the search for hops, unless a run says otherwise: BFGS relaxes the defect's forms to 0.015 eV/Å or for 150 steps, whichever comes first. A band starts with 5 to 9 images between its ends, and has springs of 1 eV/Å² and the improved tangent. FIRE moves it to 0.3 eV/Å or for 25 steps, and then, with its top image climbing and looser limits for the others, to 0.04 eV/Å or for 80 steps. A band that passes a resting place is split there. A top image that hasn't settled is then moved on its own, by BFGS. A hop is given up if its ends relax to other places, if over 0.12 eV/Å is left on its top image, or if an atom jumps over 2.2 Å between images. In a larger cell BFGS relaxes each form and saddle to 0.01 eV/Å or for 110 steps, with a saddle kept from moving along its band. Any band still running 120 minutes into the search is stopped, and so is any relaxation at 180 minutes.", "Fixed settings of DFT's correction of a hop: it takes up to 10 quasi-Newton steps, which start from the potential's force constants and move no atom over 0.2 Å. They end once the next is predicted to change the energy by under 0.02 eV, or 0.06 after the last that is allowed, and that change is added. A saddle whose first forces reach 0.15 eV/Å (rms) is also tested by a step off it, if any step is left."], "caution": "Some of these results are doubtful; see the notes after them.", "values": {"barrier_eV": 0.46, "path_crosses_the_crystal": "along a, or along a like direction in a separate row", "hops_calculated_in_DFT": [{"between": "two Si sites", "length_Å": 2.84, "direction": "along ⟨1 −1 0⟩", "saddle_above_the_lowest_form_eV": 0.46}], "neighbours_of_the_moving_atom": {"at_the_limiting_saddle": "2 Si at 2.39 Å and 3 Nb at 2.53 to 2.61 Å", "nearest_other_atom_there": "Nb at 2.98 Å", "nearest_Si_there_had_they_not_moved": "2.31 Å", "nearest_Si_when_it_is_on_its_lattice_site": "5 at 2.56 to 2.84 Å"}, "size_correction_in_the_barrier_eV": -0.01, "by_the_learned_potential_alone": {"barrier_eV": 0.31, "energies_along_the_limiting_hop_without_size_correction_eV": [0.0, 0.19, 0.31, 0.32, 0.3, 0.19, 0.0], "limiting_hop_bows_by_Å": 0.4}}, "structure": {"cell": {"a": 4.796, "c": 6.579}, "sites": [["Nb", "3c", 0.5, 0, 0], ["Si", "6i", 0.1584, 0.3168, 0]], "relaxed_in": "r²SCAN", "starting_structure": "a measured one from the Crystallography Open Database"}, "ground_state": {"method": "r²SCAN", "program": "dft", "energy_above_hull_meV_per_atom": 0, "magnetic_order": "none"}, "notes_on_the_results": {"notes": ["On the potential's vacancy and saddle, r²SCAN found forces of 0.11 eV/Å (rms). Relaxing them in r²SCAN moved atoms by up to 0.05 Å. That took 1 step for the vacancy and 1 step for the saddle.", "By the potential alone, on structures that it relaxed and with its size corrections, joining hops into one network in the ab plane takes 0.28 eV more than its own easiest path.", "Joining hops into one network in all three directions takes 0.88 eV, by a calculation that rests partly on structures which only the potential relaxed.", "In the supercell the potential has 0.32 eV for the saddle that limits its own easiest path, and on the same structures, with no atom moved, a second potential, PET-OMat, has 0.48 eV.", "The search follows a limited number of forms and hops, and can miss a lower path. Of 5 candidate hops, 3 were followed to a saddle."]}, "run_times": {"this_property": ["The learned potential PET-MAD, relaxations and nudged elastic bands for a vacancy's hops (71 atoms, at least 3 paths, minima and saddles relaxed again with 215 atoms): 85 s on 16 vCPUs (Intel Xeon).", "The learned potential PET-MAD, finite-difference Hessian to precondition DFT's steps, 2 runs (71 atoms): 77 s each on 4 vCPUs (AMD EPYC).", "r²SCAN single point, 4 runs (71 atoms, 100 k-points): 2.0 to 2.4 min each on 16 vCPUs (AMD EPYC), summing to 8.8 min.", "Together these used 2.9 vCPU-hours."]}}